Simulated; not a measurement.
{"formula": "Sr2Rh4GaAs3", "space_group": "P-4m2", "property": "relaxed structure and formation energy", "method": {"name": "r²SCAN", "program": "dft", "known_error": "On compounds other than oxides and halides in our tests, it missed measured formation enthalpies by 0.06 eV per atom and volumes by 1.6% on average. Its competing phases and elements may have used any of our builds. Put on one zero, their energies agreed within 0.13 meV per atom in nine of ten, but about one magnetic run in fifty ended in another state."}, "notes": ["A learned potential took the relaxation's first steps, and DFT finished it. No distortion of lower symmetry was looked for, except any that an order of spins or orbitals brings, so the crystal may be unstable against one.", "The hull is built from a list of measured and predicted phases of these elements, in the same method. Most of those were relaxed by a learned potential and then loosely by DFT, which in a few left the potential's cell as it was.", "In our tests the cohesive energies of 22 transition metals missed by 0.4 eV per atom on average, and a compound carries its elements' errors in proportion.", "The states at the Fermi level are averaged over about 0.1 eV.", "A label such as Rh1 counts that element's sites, in the structure's order.", "Our list of phases has no other structure of this formula, so none was compared."], "values": {"formation_energy_eV_per_atom": -0.839, "energy_above_hull_meV_per_atom": 51, "cohesive_energy_eV_per_atom": 4.52, "band_gap_eV": 0.0, "states_at_fermi_level_per_eV_per_atom": 0.49, "unenhanced_sommerfeld_coefficient_mJ_per_K2_per_mol_of_atoms": 1.15, "density_g_per_cm3": 7.89, "volume_Å3_per_atom": 18.55, "magnetic_order": "none", "dimensions_of_bonding": 3, "is_polar": false, "nearest_neighbours_Å": {"Rh–As": 2.46, "Rh–Ga": 2.5, "Sr–Rh": 3.25}, "neighbours": {"Sr": "8 Rh (4 at 3.25 and 4 at 3.36 Å), 6 As (4 at 3.25 and 2 at 3.31 Å) and 2 Ga at 3.31 Å [SrAs₆ trigonal prism; 1 more As at 3.96 Å]", "Rh1 and Rh2": "4 As at 2.53 Å, 4 Rh at 3.01 Å and 4 Sr at 3.36 Å [RhAs₄ tetrahedron, angles 107 to 115°]", "Rh3": "3 As (1 at 2.46 and 2 at 2.50 Å), 2 Ga at 2.50 Å and 4 Sr at 3.25 Å", "Ga": "4 Rh at 2.50 Å, 4 As at 3.01 Å and 4 Sr at 3.31 Å", "As1": "4 Rh at 2.50 Å, 4 Ga at 3.01 Å and 4 Sr at 3.31 Å", "As2": "5 Rh (1 at 2.46 and 4 at 2.53 Å) and 4 Sr at 3.25 Å"}, "lowest_mixture_of_other_formulas": [{"formula": "SrRh2As2", "space_group": "I4/mmm", "share_of_atoms": 0.5, "formation_energy_eV_per_atom": -0.89, "structure_is_from": "the Materials Project"}, {"formula": "SrRhAs", "space_group": "P2_13", "share_of_atoms": 0.3, "formation_energy_eV_per_atom": -0.998, "structure_is_from": "OQMD"}, {"formula": "RhGa", "space_group": "Pm-3m", "share_of_atoms": 0.2, "formation_energy_eV_per_atom": -0.727, "structure_is_from": "the Materials Project"}], "energy_above_that_mixture_meV_per_atom": 51}, "structure": {"cell": {"a": 4.252, "c": 10.264}, "sites": [["Sr", "2g", 0, 0.5, 0.2534], ["Rh", "1a", 0, 0, 0], ["Rh", "1b", 0.5, 0.5, 0], ["Rh", "2g", 0, 0.5, 0.6275], ["Ga", "1c", 0.5, 0.5, 0.5], ["As", "1d", 0, 0, 0.5], ["As", "2g", 0, 0.5, 0.8672]], "relaxed_in": "r²SCAN", "before_relaxation": {"source": "a calculated one from the Alexandria database", "space_group": "P-4m2", "cell": {"a": 4.279, "c": 10.385}, "sites": [["Sr", "2g", 0, 0.5, 0.253], ["Rh", "1a", 0, 0, 0], ["Rh", "1b", 0.5, 0.5, 0], ["Rh", "2g", 0, 0.5, 0.6281], ["Ga", "1c", 0.5, 0.5, 0.5], ["As", "1d", 0, 0, 0.5], ["As", "2g", 0, 0.5, 0.8672]]}}, "notes_on_the_results": {"notes": ["Through its 6 As, Sr shares faces with 2 Sr, edges with 2 Sr, 9 Rh and 2 Ga, and corners with 8 Sr (Sr–As–Sr 126 to 135°), 10 Rh and 4 Ga. Through their 4 As, Rh1 and Rh2 each share edges with 4 Sr and 4 Rh, and corners with 8 Sr and 8 Rh (Rh–As–Rh 115 to 123°). Through its 3 As, Rh3 shares edges with 5 Sr and 2 Ga, and corners with 2 Sr, 10 Rh (Rh–As–Rh 106 to 123°) and 4 Ga. Through its 4 As, Ga shares edges with 4 Sr, 4 Rh and 4 Ga, and corners with 8 Sr, 8 Rh and 4 Ga (Ga–As–Ga 180°).", "The formation energy is relative to fcc Sr (ferromagnetic in r²SCAN, unlike the real metal; the moments lower that metal by about 8 meV per Sr atom), fcc Rh, α-Ga and black As (not its usual form).", "No lower state came from starting with parallel or opposed spins."]}, "run_times": {"relaxation_and_ground_state": ["The learned potential PET-MAD, first guess at the structure, which DFT may not use (10 atoms): 12 s on 4 vCPUs (AMD EPYC).", "r²SCAN single point, 9 runs (10 atoms): from 11 s (196 k-points, light settings) to 30 s (486 k-points) on 4 vCPUs (AMD EPYC), summing to 2.8 min.", "r²SCAN single point, 3 runs (20 atoms, spin-polarised, light settings): from 19 s (98 k-points) to 40 s (128 k-points) on 16 vCPUs (AMD EPYC), summing to 84 s.", "r²SCAN relaxation (10 atoms, 196 k-points, 5 steps): 27 s on 4 vCPUs (AMD EPYC).", "r²SCAN single point with band energies (10 atoms, 256 k-points, bands at 126 k-points): 13 s on 16 vCPUs (AMD EPYC).", "Together these used 40 vCPU-minutes."]}}